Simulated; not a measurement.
{"material": "amorphous Ti₇₄Ta₁₉Ba₇ oxide", "nominal_atomic_percent": {"Ba": 2.31, "O": 66.94, "Ta": 6.28, "Ti": 24.46}, "how_its_cells_were_made": "The learned potential PET-MAD-S 1.6 cooled 6 melts of about 98 atoms (starting temperature 3000 to 3400 K) at 67 to 76 K/ps, with its pressure corrected to DFT's, to 45% of their starting temperature, and then to 300 K in a few ps. VASP, in r²SCAN+rVV10 without spin, then relaxed each glass's atoms and volume at 0 K. Springs kept the hot anions from pairing. So fast a quench leaves more disorder than a real glass has, and the composition may really crystallise or unmix.", "cell": "Number 4 of 6. One cell's values scatter about the glass's.", "atoms_in_the_cell": {"Ba": 2, "O": 65, "Ta": 6, "Ti": 24}, "structure": {"method": "A learned potential's quench, last relaxed in r²SCAN+rVV10 by our DFT code.", "cubic_cell_side_angstrom": 10.432, "positions_angstrom": {"Ba": [[9.5, 8.9, 8.91], [7.74, 1.87, 3.41]], "O": [[3.24, 2.89, 3.28], [5.45, 2.43, 9.64], [7.99, 6.13, 8.99], [8.84, 4.44, 6.79], [7.97, 6.51, 5.37], [3.74, 1.86, 0.88], [3.48, 6.05, 9.09], [5.74, 3.08, 2.34], [5.32, 1.74, 4.92], [1.72, 1.14, 2.08], [6.83, 10.03, 4.5], [9.34, 4.68, 3.8], [10.3, 5.29, 10.36], [8.26, 6.13, 1.31], [1.61, 10.26, 5.5], [10.08, 6.62, 7.84], [4.16, 9.92, 6.37], [0.48, 5.42, 5.6], [6.55, 10.08, 9.37], [4.93, 7.28, 1.03], [5.99, 4.93, 0.15], [3.48, 4.4, 0.84], [2.01, 6.93, 0.33], [10.23, 0.78, 0.25], [0.52, 7.72, 5.34], [5.6, 7.63, 9.12], [3.73, 9.16, 8.71], [2.95, 7.3, 2.94], [1.11, 9.21, 3.07], [10.28, 6.76, 2.72], [6.27, 3.28, 7.26], [10.19, 0.61, 3.72], [1.73, 3.09, 10.18], [5.83, 0.92, 7.44], [8.47, 10.0, 2.01], [9.51, 10.1, 6.43], [6.61, 8.62, 6.73], [5.07, 8.25, 4.47], [4.31, 4.03, 5.73], [7.56, 1.5, 0.46], [3.59, 0.14, 3.53], [3.49, 3.61, 7.95], [1.26, 4.87, 8.36], [10.23, 2.89, 8.73], [1.5, 8.49, 7.66], [2.95, 6.4, 6.42], [5.44, 10.24, 1.67], [2.89, 9.16, 0.83], [8.92, 8.38, 4.07], [5.74, 5.91, 6.92], [1.24, 4.62, 1.81], [4.82, 5.44, 3.38], [0.97, 0.68, 8.04], [9.04, 2.18, 5.71], [2.95, 1.86, 5.61], [7.57, 8.33, 0.47], [8.08, 3.57, 9.31], [8.54, 1.11, 8.47], [9.34, 3.21, 1.48], [0.87, 2.85, 6.65], [0.87, 2.85, 3.97], [3.25, 1.31, 8.08], [6.73, 4.05, 4.67], [10.3, 8.6, 1.01], [6.87, 7.56, 2.97]], "Ta": [[2.0, 1.27, 4.14], [9.55, 4.88, 8.6], [10.34, 9.52, 4.88], [10.24, 3.63, 5.29], [4.5, 2.25, 6.77], [6.74, 6.58, 10.28]], "Ti": [[10.37, 10.28, 1.8], [1.49, 7.72, 2.03], [7.04, 4.81, 6.23], [3.6, 0.21, 1.6], [4.9, 3.71, 3.97], [6.95, 10.19, 0.7], [5.06, 3.41, 0.7], [2.49, 10.05, 7.42], [1.21, 6.82, 6.88], [8.51, 7.88, 2.1], [4.79, 7.13, 2.92], [6.85, 2.1, 8.65], [3.75, 7.73, 10.02], [9.17, 2.26, 10.33], [1.98, 5.15, 10.15], [5.54, 9.41, 7.95], [9.64, 6.45, 4.57], [6.94, 8.2, 4.88], [1.83, 2.67, 8.39], [4.07, 5.35, 7.28], [9.82, 4.95, 1.77], [2.28, 3.03, 1.66], [9.84, 1.45, 7.27], [5.02, 10.29, 4.77]]}}, "density": {"method": "The volume that VASP's r²SCAN+rVV10 gave after the learned potential's quench.", "known_error": "It was 4% from the measured density (root mean square) in 45 oxide glasses and dense films.", "g_per_cm3": 5.19}, "thermal_conductivity": {"method": "Calculated by the harmonic theory of Allen and Feldman, in r²SCAN+rVV10 without spin, by our plane-wave PAW DFT code. That relaxed the cell's atoms again at its volume, to 0.003 eV/Å, and found its force constants by perturbation theory, at 500 eV and Γ. They were interpolated to 4×4×4 wavevectors, with the long-ranged forces of the Born charges. A mode's diffusivity sums its couplings to the others by the heat flux, and we gave that sum's delta function a Gaussian's standard deviation of 1.2 meV, which is four spacings of the lower half of the modes. The modes have Bose–Einstein statistics, and the structure is frozen at every temperature. Anharmonicity, the long free paths of sound waves, any electrons' heat and a film's interfaces are left out.", "known_error": "It usually reads low, and it failed its check on films. For about 55 bulk oxide glasses at room temperature, it gave a median 0.8 of the measured value, and 0.65 to 1.1 for eight in ten. About a quarter of those were measured as diffusivities, which we multiplied by our own heat capacities. For 19 oxide and nitride films the median was 0.8 too, but that range was 0.5 to 1.6, and it predicted the changes between one laboratory's films no better than assuming none. In–Zn and In–Ga–Zn oxides read 0.45 to 0.75, and no oxide of Hf or Zr could be checked. Other temperatures are nearly unchecked, and the cold values can be much lower still, as Si₃N₄'s was at 100 K.", "at_300_k_w_per_m_k": 1.04, "along_x_y_and_z_at_300_k_w_per_m_k": [1.01, 1.06, 1.06], "by_temperature_w_per_m_k": {"100 K": 0.46, "150 K": 0.682, "200 K": 0.845, "250 K": 0.962, "300 K": 1.04, "400 K": 1.15, "500 K": 1.21, "600 K": 1.24}}, "dielectric_response": {"method": "Perturbation theory in r²SCAN+rVV10 by our DFT code, on a shifted 2×2×2 mesh, with the ions' part from the harmonic modes at Γ. One soft mode can dominate that part in a cell.", "known_error": "These weren't themselves checked against measurements. In 356 oxide cells both constants were a median 2% above those of a method in VASP, whose static constant erred by about 25% against measured oxides. That one was 1.6 to 1.8 times too high for five of nine films with much La or Zr, and only 0.4 to 0.6 of the four highest measured constants, those of Nb₂O₅, SrTa₂O₆, LaLuO₃ and a bismuth borate.", "electronic_dielectric_constant": 5.49, "static_dielectric_constant": 52.1, "mean_born_charges_e": {"Ba": 3.03, "O": -2.68, "Ta": 6.54, "Ti": 5.37}}, "run_times": ["r²SCAN+rVV10 relaxation, perturbation theory with a field and Allen–Feldman sums in our DFT code (97 atoms): 504 s on 16 vCPUs (AMD EPYC)."]}